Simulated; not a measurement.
{"material": "amorphous Ti₀.₉Er₀.₁O₁.₉₅ on Si", "family": "amorphous insulators on silicon, germanium and other cubic channels", "design": {"channel": "Si", "host": "Ti", "guest": "Er", "share": 0.1, "nitrogen": 0}, "what": "one cell of amorphous Ti₀.₉Er₀.₁O₁.₉₅", "formula": "Er4Ti32O70", "method": "Quenched from the melt with the learned potential PET-MAD, which also gave the vibrations, and relaxed with its cell in r²SCAN (our DFT code). The gap with vibrations is from one snapshot, so its difference from the gap at rest is noisy. A gap is at Γ. It passes over one filled level for every 20 anions, and up to as many empty ones that are spread over fewer than ten atoms. The number of empty levels that are passed over is 2 in r²SCAN, 0 in HSE06, and in dielectric-dependent PBE0 0 at rest and 0 in the snapshot. So those four gaps may not all end on the same level. With no empty level passed over in each, and the same filled ones, the gaps would be 3.26, 4.49, 5.11 and 4.87 eV. Our DFT code is version 0.2.0, and VASP is version 6.6.1, in our patched build r10. PET-MAD gives forces in two ways, as the gradient of its energy and by a quicker direct prediction, which needn't agree with it. This cell was quenched with the gradient, and the glasses in the method's own check against measurements with the direct forces. The optical permittivity is from r²SCAN in VASP.", "check_against_measurements": {"summary": "This method failed its check, against internal photoemission from one group on 12 channels and photoemission from seven groups on silicon. Between channels, a change in the insulator's conduction edge over the channel's valence edge was 0.68 eV off (root mean square), where 0.5 was allowed and predicting no change gives 0.70. A change of insulator was 0.69 eV off for electrons, against 0.64, and 0.87 for holes, against 0.92. Without silica, both were about twice as far off as predicting no change. Against internal photoemission, the conduction edges of insulators other than silica lay 0.5 eV too low on silicon, on average, and 0.5 eV too high on germanium. Barriers for holes were 0.7 eV too high on average, and Al₂O₃'s and HfO₂'s on silicon 0.9 to 2.3 eV too high. Nine of the alloy channels weren't compared, SiGe among them. The channel's gap, which the barrier for electrons subtracts, is unchecked, as are the density, the permittivity and the bonds.", "properties": {}}, "known_limit": "Where our DFT code holds a lanthanide's 4f shell in the core, it uses pslibrary's PAW files with an added f projector. That projector was set by agreement with VASP, so a repeat in VASP isn't wholly independent.", "caveats": ["The learned potential treated Er as Y. DFT has Er with its 4f shell in the core, so the edges leave out any 4f levels.", "By our own rule, a cell is partly crystallised if its cations' strongest Bragg peak is over half a perfect crystal's. Glassy ones have 0.15 to 0.4 of it, and some lie between.", "The hybrid's gaps of these glasses can miss those of real films by about 2 eV either way. Silica's is 9.9 eV against a measured 8.9 (Afanas'ev and Stesmans, 2000)."], "quench_ps": 13.8, "partly_crystallised": false, "density_g_cm3": 3.781, "optical_permittivity_zz": 4.262, "gap_ev": {"r2scan": 3.394, "hse06": 4.487, "dielectric_dependent_pbe0": 5.106, "dielectric_dependent_pbe0_with_vibrations": 4.872}, "cations": {"Er": {"anions_around": 6.5, "median_bond_angstrom": 2.303}, "Ti": {"anions_around": 5.188, "median_bond_angstrom": 1.914}}, "largest_force_left_ev_angstrom": 0.043, "structure_from_learned_potential": {"lattice_angstrom": [[11.378, 0.0, 0.0], [0.0, 11.378, 0.0], [0.0, 0.0, 11.378]], "sites_fractional": [["O", 0.382, 0.0072, 0.6256], ["O", 0.4224, 0.6719, 0.0164], ["O", 0.2763, 0.2698, 0.9439], ["O", 0.257, 0.8349, 0.9541], ["O", 0.7053, 0.5164, 0.9879], ["O", 0.5255, 0.8797, 0.0556], ["Ti", 0.4128, 0.8443, 0.925], ["Ti", 0.5551, 0.7744, 0.7051], ["Ti", 0.0091, 0.1926, 0.7018], ["O", 0.3267, 0.5215, 0.201], ["Ti", 0.6876, 0.2589, 0.7061], ["O", 0.4708, 0.6781, 0.5741], ["O", 0.1098, 0.0619, 0.6343], ["Ti", 0.6383, 0.4542, 0.8546], ["Ti", 0.4224, 0.5736, 0.8787], ["O", 0.4657, 0.1786, 0.4656], ["Ti", 0.4756, 0.911, 0.2229], ["O", 0.4022, 0.7314, 0.7964], ["O", 0.9702, 0.7623, 0.8215], ["O", 0.1534, 0.5405, 0.6083], ["Ti", 0.4636, 0.7945, 0.4606], ["Ti", 0.7661, 0.9567, 0.3186], ["Ti", 0.9924, 0.4518, 0.067], ["O", 0.858, 0.3777, 0.0913], ["O", 0.7027, 0.7536, 0.7313], ["O", 0.6341, 0.3125, 0.1279], ["Ti", 0.8266, 0.4638, 0.5878], ["O", 0.3629, 0.0098, 0.895], ["O", 0.0493, 0.1608, 0.856], ["O", 0.683, 0.2852, 0.8985], ["Er", 0.2808, 0.6771, 0.6463], ["O", 0.9696, 0.753, 0.1452], ["O", 0.8446, 0.2014, 0.7495], ["O", 0.7344, 0.3019, 0.5577], ["Ti", 0.8091, 0.6507, 0.3642], ["O", 0.5642, 0.875, 0.5687], ["Ti", 0.3502, 0.1278, 0.0058], ["O", 0.4851, 0.9518, 0.3848], ["O", 0.4807, 0.1929, 0.9002], ["Er", 0.863, 0.2301, 0.9422], ["O", 0.0831, 0.5414, 0.1782], ["O", 0.6359, 0.9734, 0.2158], ["O", 0.7506, 0.4247, 0.7385], ["Ti", 0.0576, 0.6796, 0.2537], ["Ti", 0.8095, 0.1947, 0.4412], ["Ti", 0.707, 0.4586, 0.135], ["Er", 0.0625, 0.5093, 0.794], ["O", 0.5703, 0.5418, 0.1873], ["O", 0.353, 0.2034, 0.7253], ["O", 0.2208, 0.2897, 0.5174], ["Ti", 0.3102, 0.2053, 0.4213], ["O", 0.1546, 0.4623, 0.3775], ["Ti", 0.9957, 0.987, 0.1094], ["Ti", 0.2026, 0.9168, 0.3216], ["O", 0.5613, 0.5884, 0.7983], ["O", 0.5907, 0.1173, 0.674], ["O", 0.5238, 0.9067, 0.805], ["O", 0.0866, 0.9766, 0.2392], ["O", 0.5424, 0.3471, 0.7351], ["O", 0.8924, 0.9198, 0.5957], ["O", 0.7516, 0.805, 0.3589], ["O", 0.8137, 0.2683, 0.319], ["Ti", 0.1257, 0.2239, 0.9943], ["Ti", 0.6938, 0.9337, 0.0625], ["O", 0.0625, 0.338, 0.687], ["O", 0.7721, 0.8103, 0.9928], ["O", 0.3118, 0.8189, 0.4951], ["O", 0.9184, 0.5579, 0.6818], ["O", 0.9463, 0.1686, 0.5421], ["O", 0.975, 0.1368, 0.0681], ["Ti", 0.9842, 0.0066, 0.5135], ["Ti", 0.3983, 0.3274, 0.8117], ["O", 0.7943, 0.5542, 0.2428], ["O", 0.3264, 0.9459, 0.2118], ["O", 0.8948, 0.0349, 0.3752], ["O", 0.3244, 0.4788, 0.7852], ["O", 0.1933, 0.8512, 0.7013], ["O", 0.1156, 0.3363, 0.1222], ["Ti", 0.9214, 0.7497, 0.9844], ["O", 0.4682, 0.7524, 0.2851], ["O", 0.4826, 0.4337, 0.9374], ["Ti", 0.2261, 0.966, 0.5794], ["O", 0.8395, 0.9546, 0.1613], ["Ti", 0.4423, 0.6229, 0.1727], ["O", 0.708, 0.0811, 0.0003], ["O", 0.1902, 0.7592, 0.285], ["O", 0.9641, 0.5879, 0.973], ["O", 0.1998, 0.0969, 0.057], ["O", 0.945, 0.4122, 0.4984], ["Ti", 0.5938, 0.2023, 0.0249], ["Ti", 0.5439, 0.0504, 0.5106], ["Ti", 0.2097, 0.4168, 0.2375], ["Ti", 0.4479, 0.0732, 0.7581], ["O", 0.4711, 0.1256, 0.1096], ["Er", 0.867, 0.7421, 0.6559], ["O", 0.6866, 0.067, 0.4337], ["O", 0.7651, 0.5951, 0.5108], ["O", 0.1071, 0.9032, 0.4704], ["O", 0.2911, 0.2836, 0.2844], ["O", 0.0219, 0.3681, 0.9283], ["O", 0.0265, 0.8908, 0.98], ["Ti", 0.1361, 0.8109, 0.8486], ["O", 0.9632, 0.6754, 0.3865], ["Ti", 0.1098, 0.4126, 0.525], ["O", 0.2556, 0.0518, 0.4248], ["O", 0.1782, 0.6608, 0.8256]]}, "structure_after_r2scan": {"lattice_angstrom": [[11.598, -0.071, 0.142], [-0.071, 11.174, -0.044], [0.142, -0.044, 11.255]], "sites_fractional": [["O", 0.3795, 0.0101, 0.623], ["O", 0.4251, 0.6768, 0.0171], ["O", 0.2775, 0.2763, 0.9421], ["O", 0.2575, 0.8324, 0.957], ["O", 0.7095, 0.5179, 0.9891], ["O", 0.5264, 0.883, 0.0515], ["Ti", 0.4115, 0.8471, 0.9265], ["Ti", 0.5581, 0.7789, 0.7002], ["Ti", 0.008, 0.1883, 0.7009], ["O", 0.3225, 0.5216, 0.1951], ["Ti", 0.6932, 0.253, 0.7114], ["O", 0.4739, 0.6762, 0.5745], ["O", 0.1126, 0.0593, 0.6328], ["Ti", 0.6445, 0.4565, 0.8538], ["Ti", 0.4354, 0.5783, 0.8774], ["O", 0.4624, 0.1883, 0.4626], ["Ti", 0.4717, 0.9172, 0.2199], ["O", 0.4052, 0.7334, 0.7965], ["O", 0.9723, 0.7511, 0.8196], ["O", 0.1514, 0.5413, 0.6162], ["Ti", 0.4603, 0.7923, 0.4607], ["Ti", 0.758, 0.9547, 0.3212], ["Ti", 0.9879, 0.4462, 0.0729], ["O", 0.8528, 0.371, 0.0907], ["O", 0.7049, 0.7698, 0.7201], ["O", 0.632, 0.3089, 0.1315], ["Ti", 0.8297, 0.4592, 0.584], ["O", 0.3599, 0.0136, 0.8951], ["O", 0.0516, 0.1584, 0.8546], ["O", 0.6874, 0.2813, 0.8978], ["Er", 0.2869, 0.6675, 0.6558], ["O", 0.9656, 0.7604, 0.1474], ["O", 0.847, 0.1914, 0.752], ["O", 0.7438, 0.2968, 0.5597], ["Ti", 0.8043, 0.6513, 0.3676], ["O", 0.5579, 0.8802, 0.5646], ["Ti", 0.3497, 0.1341, 0.0083], ["O", 0.4776, 0.9566, 0.3826], ["O", 0.4818, 0.1969, 0.9009], ["Er", 0.8646, 0.2251, 0.9448], ["O", 0.0756, 0.5425, 0.1828], ["O", 0.6332, 0.9695, 0.216], ["O", 0.7597, 0.4211, 0.7415], ["Ti", 0.0507, 0.685, 0.2556], ["Ti", 0.8173, 0.1886, 0.4409], ["Ti", 0.7049, 0.458, 0.1361], ["Er", 0.0455, 0.5165, 0.7972], ["O", 0.5678, 0.541, 0.1862], ["O", 0.3592, 0.2085, 0.7236], ["O", 0.2193, 0.2912, 0.5215], ["Ti", 0.3093, 0.2091, 0.4207], ["O", 0.1558, 0.4668, 0.3801], ["Ti", 0.9879, 0.9794, 0.1131], ["Ti", 0.2003, 0.9233, 0.3127], ["O", 0.5752, 0.5967, 0.8004], ["O", 0.5889, 0.1185, 0.6706], ["O", 0.5222, 0.9127, 0.8035], ["O", 0.0825, 0.9843, 0.2396], ["O", 0.5538, 0.349, 0.7353], ["O", 0.904, 0.9218, 0.6047], ["O", 0.7373, 0.8017, 0.365], ["O", 0.8254, 0.2628, 0.3175], ["Ti", 0.1277, 0.2248, 0.9895], ["Ti", 0.6926, 0.9295, 0.0616], ["O", 0.0508, 0.341, 0.6896], ["O", 0.7735, 0.8057, 0.9907], ["O", 0.3121, 0.8101, 0.502], ["O", 0.9165, 0.5602, 0.6773], ["O", 0.9562, 0.1683, 0.5363], ["O", 0.9726, 0.1287, 0.0651], ["Ti", 0.9906, 0.0029, 0.5093], ["Ti", 0.4066, 0.3325, 0.8091], ["O", 0.7916, 0.5523, 0.2439], ["O", 0.3241, 0.9477, 0.2038], ["O", 0.8894, 0.0246, 0.3803], ["O", 0.3461, 0.4884, 0.7733], ["O", 0.1974, 0.8461, 0.706], ["O", 0.1098, 0.3342, 0.1243], ["Ti", 0.92, 0.7462, 0.9838], ["O", 0.4628, 0.7543, 0.2814], ["O", 0.4889, 0.4371, 0.9381], ["Ti", 0.2271, 0.9593, 0.5797], ["O", 0.8324, 0.9528, 0.1639], ["Ti", 0.4419, 0.6215, 0.1715], ["O", 0.7098, 0.079, 1.0], ["O", 0.1844, 0.7619, 0.2795], ["O", 0.9592, 0.5836, 0.9781], ["O", 0.2013, 0.102, 0.0575], ["O", 0.9496, 0.4149, 0.4929], ["Ti", 0.5946, 0.1996, 0.0238], ["Ti", 0.5378, 0.0579, 0.5063], ["Ti", 0.2053, 0.4178, 0.2375], ["Ti", 0.4477, 0.0729, 0.7575], ["O", 0.47, 0.1224, 0.1099], ["Er", 0.8697, 0.7434, 0.6585], ["O", 0.6826, 0.0709, 0.4305], ["O", 0.7621, 0.5901, 0.5127], ["O", 0.1121, 0.8985, 0.4683], ["O", 0.2864, 0.2833, 0.2813], ["O", 0.0191, 0.3665, 0.93], ["O", 0.0275, 0.887, 0.978], ["Ti", 0.1389, 0.8051, 0.8545], ["O", 0.9542, 0.6855, 0.3905], ["Ti", 0.1085, 0.4132, 0.5293], ["O", 0.2564, 0.0524, 0.4217], ["O", 0.178, 0.6516, 0.8318]]}, "run_times": ["r²SCAN and HSE06 on the channel's crystal in our DFT code (8 atoms): 26 s on 16 vCPUs (Intel Xeon).", "melt and quench of the insulator on the channel with PET-MAD, 10 runs (219 atoms): 946 to 1,199 s each on 16 vCPUs (AMD EPYC).", "r²SCAN relaxation of the stack in our DFT code, 10 runs (219 atoms): 177 to 319 s each on 16 vCPUs (AMD EPYC, Intel Xeon).", "melt, quench and vibrations of the glass with PET-MAD, on its energy's gradient, 6 runs (106 atoms): 4,370 to 4,742 s each on 4 vCPUs (AMD EPYC).", "r²SCAN relaxation of the glass in our DFT code, 6 runs (106 atoms): 229 to 633 s each on 16 vCPUs (AMD EPYC, Intel Xeon).", "levels of the glass in our DFT code, once with HSE06 and twice with dielectric-dependent PBE0, 6 runs (106 atoms): 311 to 690 s each on 16 vCPUs (AMD EPYC, Intel Xeon)."]}